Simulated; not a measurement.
{"formula": "CaCu2P2", "space_group": "I4/mmm", "property": "surface energy and work function", "of": {"face": "(0 0 1)", "termination": "half a plane of Ca, with P at 1.15 Å beneath it as cut"}, "method": {"name": "r²SCAN on a slab", "program": "dft", "known_error": "In our r²SCAN tests, work functions were 0.2 eV too low on average and up to 0.7 (37 faces of 16 crystals), and five elements' mean surface energies within 21% of measurement; compounds' are untested."}, "notes": ["The surface stress is rough: in our test on one face of a metal, it went from 0.8 to 1.9 N/m with the mesh and the thickness.", "The cut leaves half of one plane on each side, and a face that ends in a whole plane can have very different values.", "The cut breaks 25.0 Ca–P (3.05 Å) and 6.2 P–P (2.30 Å) bonds per nm², for the two new faces together.", "The slab is bare and stoichiometric. A learned potential (PET-OMat) chose its cut and starting positions, from which r²SCAN relaxed it. A reconstruction may have been missed, and no other thickness was tried."], "values": {"surface_energy_J_per_m2": 0.65, "work_function_eV": 2.92, "tensile_surface_stress_averaged_over_directions_N_per_m": 2.2, "outer_atoms_move_out_from_slab_middle_A": {"Ca": -0.25}}, "structure": {"cell": {"a": 4.002, "c": 9.691}, "sites": [["Ca", "2a", 0, 0, 0], ["Cu", "4d", 0, 0.5, 0.25], ["P", "4e", 0, 0, 0.3812]], "relaxed_in": "r²SCAN", "starting_structure": "a calculated one from the Materials Project", "slab": {"atoms": 30, "thickness_A": 14.5, "surface_cell": {"a": 4.0, "b": 8.0, "gamma": 90.0}}}, "ground_state": {"method": "r²SCAN", "program": "dft", "energy_above_hull_meV_per_atom": 20, "magnetic_order": "none"}, "run_times": {"this_property": ["The learned potential PET-OMat, first guess at the structure, which DFT may not use (5 atoms): 9 s on 4 vCPUs (AMD EPYC).", "The learned potential PET-OMat, screening and relaxations of candidate slabs, 3 runs (at most 112 atoms): from 38 s (1 face) to 2.4 min (13 faces) on 16 vCPUs (AMD EPYC), summing to 3.8 min.", "r²SCAN relaxation in a fixed cell, 4 runs (cell with vacuum): from 26 s (20 atoms, 81 k-points, 5 steps) to 1.9 min (40 atoms, 35 k-points, 10 steps) on 16 vCPUs (AMD EPYC), summing to 3.5 min.", "r²SCAN single point, 6 runs: from 21 s (10 atoms, 1,372 k-points) to 66 s (40 atoms, 70 k-points, cell with vacuum) on 16 vCPUs (AMD EPYC), summing to 4.2 min.", "r²SCAN single point, 2 runs (5 atoms): 56 s (2,548 k-points) and 57 s (3,528 k-points) on 4 vCPUs (AMD EPYC).", "Together these used 3.2 vCPU-hours.", "These runs were for 4 cuts of its faces together."]}}